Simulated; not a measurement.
{"step": "BHF* → BH* + F*", "face": "Pt(111)", "about": "Part of a network of reactions for the thermal atomic layer deposition of Pt on itself. The slab was cut from the crystal at rev-vdW-DF2's lattice (a = 3.954 Å), and is 6.8 Å thick, with its lowest 50% of atoms held. In rev-vdW-DF2's tests of this slab with Cl, CO and an adatom, a finer k-mesh than the energies' moved an energy of adsorption by up to 0.02 eV (1.5%), a wider cell (where the site was the same) by 0.03 eV (1.7%), and more held layers by 0.04 eV (2.7%), where the percentages are of those energies' mean size.", "method": "Plane-wave PAW DFT in our DFT code. rev-vdW-DF2 made the structures and vibrations, from starts that learned potentials proposed, and r²SCAN+rVV10, optB88-vdW and RPBE are single points on those structures. optB88-vdW is close kin to rev-vdW-DF2, so their agreement shows little, and RPBE has no dispersion, so it binds large fragments too weakly. A star marks what is adsorbed. Each fragment is alone in its cell on a clean face, where a film that grows is crowded and rough. Energies are electronic, with no zero-point energy unless they say so. The slab is Pt76, with its lowest 38 atoms held, in a cell of 1.29 nm² by 22.5 Å, with a dipole correction. Its k-mesh is 2×2 shifted for structures and 3×3 shifted for energies, which are extrapolated from a Gaussian smearing of 0.2 eV. Each energy had a search for lower electronic states. rev-vdW-DF2's also tested for a magnet, and the other methods have spin only where it found one. Reactants and products are each at their lowest found, and apart, from runs that aren't among those timed here.", "search": "The learned potential PET-MAD began 36 scans and 80 guesses with the bonds half made, and refined the lowest.", "known_errors": ["Against 9 binding energies of H, O and small molecules on Ru, Rh and Ir, derived from measurements, the mean absolute error was 0.33 eV (29% of the mean size) in rev-vdW-DF2, 0.49 (43%) in r²SCAN+rVV10, 0.33 (29%) in optB88-vdW and 0.29 (25%) in RPBE. In rev-vdW-DF2, all of them were too strong. RPBE's error is mostly that of NH₃ and two alkanes, which it binds too weakly or not at all. In rev-vdW-DF2, 7 differences between them of over 0.2 eV (0.61 on average) were 25% off, and 100% had the right sign. So rev-vdW-DF2 missed our pass mark (0.2 eV and 25%, with differences under 50% off and 85% right in sign). Trends between faces are barely tested. No measured case had a halogen, a precursor or a large ligand, or was on Mo or a compound.", "A random 162 steps were searched again on PET-MAD alone, about three times as hard and from another seed. In rev-vdW-DF2 its top was over 0.1 eV lower (about 14% of a typical barrier) in 24, and that much higher in 11. Only 10 of the lower ones were converged saddles that lead to the products, and those were at most 0.5 eV lower.", "As a test of the program alone, VASP made r²SCAN+rVV10 single points on the same structures for 1099 steps of smaller fragments without spin. Its barriers differed from our DFT code's by a mean 0.004 eV (0.6% of their mean size), and by at most 0.03."], "outcome": "Its barrier is unknown, which doesn't show that the step is slow. The search with the potential found no path from these reactants to these products.", "reaction_energy_eV": {"rev-vdW-DF2": 1.01, "r²SCAN+rVV10": 0.9, "optB88-vdW": 1.09, "RPBE": 1.06, "range": "0.19 eV, 19% of their mean size (0.19 eV without RPBE)", "signs": "agree"}, "run_times": ["a search for a fragment's poses with the learned potential PET-MAD (79 atoms): 254 s on 16 vCPUs (Intel Xeon).", "a search for a step's saddles with the learned potential PET-MAD (79 atoms): 3,899 s on 16 vCPUs (Intel Xeon)."]}